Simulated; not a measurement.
{"formula": "Sc2SeS2", "space_group": "Immm", "property": "quasiparticle band gap", "method": {"name": "G₀W₀ from r²SCAN, without phonons or spin–orbit coupling, but for the values that name the coupling", "program": "dft", "known_error": "In our tests on 44 semiconductors without heavy atoms, none an oxide, G₀W₀ from r²SCAN missed the measured band gap by 0.15 eV on average, and was more often too wide."}, "notes": ["For the gap with spin–orbit coupling, each band edge is moved as the coupling moves it in r²SCAN.", "Excitons absorb light below this gap: by some tens of meV in a covalent semiconductor, by up to several tenths of an eV in an oxide, and by 1 to 4 eV where molecular ions or separate groups, such as NO₂⁻ or VO₄³⁻, hold them.", "The DFT code gives the quasiparticle levels, and our own scripts extrapolate them in plane waves and k-points and interpolate them onto a denser mesh of k-points.", "Coordinates of k are in the reciprocal axes of the conventional cell."], "structure": {"cell": {"a": 3.765, "b": 5.112, "c": 11.86}, "sites": [["Sc", "4i", 0, 0, 0.1631], ["Se", "2b", 0, 0.5, 0.5], ["S", "4j", 0.5, 0, 0.3098]], "relaxed_in": "r²SCAN", "starting_structure": "a calculated one, made by putting other elements into a structure from the Materials Project or the Crystallography Open Database and relaxing it with the learned potential PET-OMat"}, "values": {"band_gap_eV": 2.58, "gap_type": "indirect", "valence_top_at": "Γ", "conduction_bottom_at": "zone-boundary point k = (0, 0, 1)", "least_direct_gap_eV": 3.04, "least_direct_gap_at": "zone-boundary point k = (0, 0.5, 0.5)", "numerical_error_eV": 0.06, "quasiparticle_weight_at_valence_top": 0.76, "quasiparticle_weight_at_conduction_bottom": 0.75, "gap_between_the_same_states_in_r²SCAN_eV": 1.57, "gap_between_the_same_states_with_bare_exchange_eV": 9.1, "band_gap_with_spin_orbit_eV": 2.54, "least_direct_gap_with_spin_orbit_eV": 3.03}, "ground_state": {"method": "r²SCAN", "program": "dft", "energy_above_hull_meV_per_atom": 13, "band_gap_eV": 1.57, "magnetic_order": "none"}, "notes_on_the_results": {"notes": ["On 72 k-points, with the screening and the empty bands cut off at 100 eV, G₀W₀'s gap is an unconverged 2.51 eV. Extrapolating the mesh, from 32 and 72 points, changes that by −0.02 eV. Extrapolating the basis, by runs with harder PAW files and cutoffs of up to 260 eV on a coarser mesh, and by a remainder that is fitted to higher cutoffs in small cells, changes it by +0.09 eV. The numerical error is about ±0.06 eV, mostly from the basis."]}, "run_times": {"this_property": ["G₀W₀@r²SCAN quasiparticle energies with their ground state, 6 runs (5 atoms): from 7 s (2×2×2 k-mesh, 284 bands, 100 eV screening cutoff) to 32 s (2×2×2 k-mesh, 1,112 bands, 260 eV screening cutoff) on 4 vCPUs (AMD EPYC), summing to 1.8 min.", "r²SCAN single point with band energies (5 atoms, 72 k-points, bands at 22 k-points): 4 s on 4 vCPUs (Intel Xeon 6975P-C).", "r²SCAN+SOC single point with band energies (5 atoms, 72 k-points, with a search for the band edges over many further k-points): 7 s on 16 vCPUs (AMD EPYC).", "Together these used 9.3 vCPU-minutes."]}}